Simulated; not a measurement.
{"material": "amorphous SiO₂/largely crystalline HfO₂ with an oxide layer of 50% Dy and 50% Ge", "family": "dipole layers between amorphous silica and largely crystalline hafnia", "design": {"dopant": "Ge", "codopant": "Dy", "share": 50}, "added_cations_1e14_per_cm2": {"Dy": 3.63, "Ge": 3.63}, "method": "Learned potentials made this structure. NEP89 quenched the two films, and PET-MAD relaxed them, and then, with every mass set to 25 u, melted the middle of the stack at 5000 K, held it at 3200 K for 4.5 ps, cooled it to 1400 K in 9 ps and then to 100 K, and relaxed it. r²SCAN in our DFT code at 500 eV (PAW, Γ point, dipole correction) then relaxed it for up to 12 steps, towards 0.12 eV/Å. Atoms tagged 0 stayed where the potentials put them, and those tagged 2 moved as one body. The undoped stacks' and crystalline oxides' values were calculated beforehand in our DFT code, with the same PAW files. A threshold shift is the vacuum step of a blank, which is the same stack with a layer of HfO₂, less this stack's. The learned potential is poor for open 4f shells, so it melted Y in place of Dy, and only the DFT relaxation tells the two apart. There Dy is trivalent, with its 4f electrons held in the core, so their levels are left out of the gap.", "check_against_measurements": "This method missed its check: for six elements, differences between mean shifts were 0.32 V off, where 0.25 was allowed and predicting no change gives 0.44. That supports a large change's direction, and not its size. The other quantities are unchecked. Measured with Dy alone, in other stacks: about −0.25 V from a 1 nm cap, of which an unknown share reached the interface (Van Elshocht et al., Journal of Vacuum Science and Technology B 27, 209, 2009). No measured shift was compared for Ge.", "limits": "There is no silicon channel, gate metal or fixed charge, and the layer was put at the interface by hand. The potentials have no explicit long-range electrostatics. PET-MAD's energies favour large dipoles more than r²SCAN's do, so it probably exaggerates differences between layers. The slab's free faces can set its gap. The melt's height is fixed by an assumed volume for each oxide, which the added thickness mostly repeats.", "note": "This is one small glass. Its step scatters from glass to glass by 0.6 to 1.2 V, depending on the layer, so only the mean of many is a prediction. A state's shares are as our DFT code divides it among the atoms, and another division would give other shares.", "caution": "Some of these results are doubtful; see the notes after them.", "zero_of_the_shifts": "The blank only adds HfO₂ to HfO₂, which should shift nothing, yet its vacuum step lies 0.26 ± 0.05 V from that of the stack with no layer, for an unknown cause. So the zero of these shifts is unsure by about that much, and those from the blank were mostly more negative than the measured ones. This layer's mean shift is negative from the blank and positive from the stack with no layer, so the calculation doesn't show which way it moves a threshold.", "threshold_shift_of_all_cells_V": {"mean": -0.188, "standard_error": 0.068, "cells": 127, "mean_from_the_stack_with_no_layer": 0.074}, "r2SCAN": {"vacuum_step_hafnia_less_silica_eV": -1.993, "slab_gap_eV": 3.721, "highest_filled_state_shares": {"O": 0.95, "Si": 0.03, "Hf": 0.01, "Dy": 0.01, "Ge": 0.0}, "lowest_empty_state_shares": {"O": 0.4, "Si": 0.0, "Hf": 0.59, "Dy": 0.0, "Ge": 0.01}, "threshold_shift_V": 0.611, "largest_force_left_eV_per_angstrom": 0.104, "dopants": {"Dy": {"effective_coordination_number": 4.92, "oxygen_bond_angstrom": 2.228, "share_of_its_oxygens_on_Si": 0.33, "share_of_its_oxygens_on_Hf": 0.67}, "Ge": {"effective_coordination_number": 4.16, "oxygen_bond_angstrom": 1.773, "share_of_its_oxygens_on_Si": 0.29, "share_of_its_oxygens_on_Hf": 0.65}}, "Si_O_Si_bridges": 43, "oxygens_on_one_Si": 11, "O_O_bonds": 0}, "structure_from_the_learned_potentials": {"cell_angstrom": [10.5, 10.5, 29.0], "elements": "O O O O O O O O Si O Si O O O Si O Si O O Si O Si O O Si Si Si O O O Si O O O Si O Si O O O Si O O O O O O O O Si Si Si Si O Si O O O O Si O O Si O Si O Si O O O Si Si Hf O O Hf Hf O O O O Hf O O O O O Hf O Hf O O O O Hf O O Hf O Hf O Hf O O O O O O Hf O O O O Hf Hf Hf O Hf O O Hf O O O Hf O Hf O O O Hf Hf O O Hf O Hf O O O Hf O Hf O Dy Ge Dy O O O O O Dy O O O Ge O O O O Ge O Dy Ge O", "tags": "0010101011011011001010000001111001010101011010001010001011110011101010112121222212122121111211212112121222112222121121221121221221221121111212111111111111111111111111", "positions_angstrom": [[5.346, 7.885, 5.483], [6.791, 5.822, 5.884], [9.31, 1.88, 14.578], [0.037, 2.566, 6.699], [6.307, 7.76, 9.916], [3.437, 4.273, 8.118], [6.294, 5.908, 11.901], [1.665, 0.792, 5.731], [2.845, 9.345, 10.648], [7.696, 2.055, 10.479], [1.586, 2.216, 6.493], [7.087, 5.084, 9.633], [1.308, 9.946, 10.338], [2.336, 8.826, 7.23], [7.606, 0.661, 9.563], [1.804, 3.348, 10.009], [7.77, 0.373, 6.332], [4.191, 5.452, 5.86], [2.907, 5.521, 11.368], [1.474, 7.513, 7.706], [5.434, 2.039, 11.815], [8.383, 5.905, 6.153], [7.542, 0.557, 7.928], [5.347, 9.317, 7.68], [9.937, 8.491, 5.943], [5.214, 8.133, 8.794], [2.143, 9.734, 5.868], [8.815, 5.54, 12.921], [8.566, 9.972, 15.065], [3.869, 8.683, 9.552], [0.998, 3.066, 11.378], [5.153, 6.782, 7.879], [8.458, 3.424, 8.019], [1.944, 2.883, 12.66], [2.932, 2.97, 8.933], [6.071, 0.221, 10.014], [5.375, 6.476, 6.282], [10.004, 10.264, 12.798], [8.534, 5.994, 7.778], [0.481, 6.688, 11.567], [9.028, 3.075, 6.521], [7.275, 3.551, 12.772], [9.724, 4.891, 9.912], [8.937, 9.77, 6.033], [2.58, 8.124, 11.655], [9.098, 7.178, 5.407], [3.725, 9.862, 5.428], [1.899, 6.135, 6.926], [8.902, 10.279, 10.072], [8.52, 4.809, 8.889], [8.924, 0.472, 13.805], [2.922, 4.879, 6.687], [5.168, 9.394, 6.051], [10.449, 7.977, 7.398], [8.431, 9.035, 16.4], [0.84, 8.941, 5.164], [7.631, 0.917, 12.897], [0.028, 4.249, 11.973], [10.492, 1.829, 11.099], [9.706, 5.72, 11.383], [6.382, 10.398, 5.618], [2.355, 1.893, 7.88], [1.983, 6.749, 10.935], [4.193, 2.212, 9.622], [7.06, 2.152, 11.994], [8.192, 1.866, 5.824], [4.824, 1.099, 10.61], [2.261, 3.598, 5.896], [1.72, 7.123, 9.297], [8.988, 4.465, 5.669], [7.216, 5.188, 13.048], [7.025, 6.448, 10.53], [4.053, 2.368, 23.41], [5.199, 6.125, 18.196], [2.764, 4.121, 23.78], [4.538, 2.339, 16.125], [1.387, 4.12, 22.311], [0.265, 9.37, 22.014], [8.045, 5.863, 21.82], [8.04, 9.365, 21.819], [4.124, 0.259, 19.421], [4.05, 9.368, 23.411], [8.54, 6.849, 10.881], [5.518, 5.869, 22.013], [5.204, 7.618, 23.832], [6.543, 5.582, 14.418], [2.791, 9.368, 21.828], [5.943, 4.153, 18.562], [7.554, 2.697, 18.26], [8.975, 6.163, 16.481], [1.594, 9.003, 18.102], [8.009, 7.616, 23.772], [9.738, 4.171, 19.961], [7.134, 4.224, 20.243], [1.387, 7.621, 22.312], [7.598, 7.657, 16.075], [2.759, 0.618, 23.782], [8.315, 9.67, 19.753], [1.464, 7.458, 20.07], [4.055, 5.868, 23.408], [9.964, 2.187, 17.493], [6.638, 4.119, 22.306], [3.964, 7.672, 19.954], [10.45, 7.62, 23.836], [5.206, 4.118, 23.833], [2.761, 7.621, 23.784], [6.443, 1.494, 16.276], [1.857, 4.021, 20.182], [9.298, 9.368, 23.403], [2.795, 5.872, 21.827], [0.268, 2.37, 22.014], [5.514, 9.37, 22.016], [6.754, 0.427, 20.006], [9.3, 2.369, 23.404], [1.981, 5.766, 15.893], [5.745, 0.377, 18.076], [5.201, 0.619, 23.835], [3.158, 2.34, 19.654], [8.008, 0.621, 23.768], [10.448, 0.619, 23.832], [8.269, 2.406, 16.377], [9.836, 8.335, 16.912], [8.011, 4.121, 23.781], [5.405, 4.143, 16.586], [6.631, 0.62, 22.303], [8.042, 2.377, 21.82], [2.729, 9.463, 19.785], [0.27, 5.871, 22.019], [10.452, 4.117, 23.834], [1.772, 0.695, 20.216], [1.385, 0.62, 22.31], [9.3, 5.867, 23.406], [1.254, 0.754, 15.81], [10.284, 6.148, 18.105], [6.634, 7.62, 22.302], [6.881, 7.659, 20.091], [2.922, 5.66, 19.677], [9.405, 7.913, 19.652], [5.377, 8.868, 17.87], [2.793, 2.366, 21.829], [8.68, 5.786, 19.769], [5.515, 2.37, 22.015], [8.757, 2.517, 19.836], [4.323, 4.201, 19.828], [5.126, 6.215, 15.849], [5.46, 7.62, 19.053], [2.528, 9.599, 16.154], [7.751, 5.522, 18.039], [3.463, 5.162, 14.725], [0.084, 6.026, 15.212], [3.678, 0.133, 11.203], [9.498, 0.655, 19.908], [3.745, 4.02, 12.854], [7.837, 9.927, 17.67], [2.494, 2.409, 17.732], [4.18, 0.356, 16.635], [10.339, 0.101, 11.062], [2.454, 5.651, 17.78], [3.011, 7.516, 15.763], [4.307, 2.498, 14.294], [8.62, 4.243, 15.762], [0.346, 7.78, 18.588], [4.978, 2.305, 18.453], [10.206, 3.981, 14.126], [1.063, 2.211, 16.711], [1.198, 3.68, 15.728]]}, "structure_after_r2SCAN": {"cell_angstrom": [10.5, 10.5, 29.0], "elements": "O O O O O O O O Si O Si O O O Si O Si O O Si O Si O O Si Si Si O O O Si O O O Si O Si O O O Si O O O O O O O O Si Si Si Si O Si O O O O Si O O Si O Si O Si O O O Si Si Hf O O Hf Hf O O O O Hf O O O O O Hf O Hf O O O O Hf O O Hf O Hf O Hf O O O O O O Hf O O O O Hf Hf Hf O Hf O O Hf O O O Hf O Hf O O O Hf Hf O O Hf O Hf O O O Hf O Hf O Dy Ge Dy O O O O O Dy O O O Ge O O O O Ge O Dy Ge O", "tags": "0010101011011011001010000001111001010101011010001010001011110011101010112121222212122121111211212112121222112222121121221121221221221121111212111111111111111111111111", "positions_angstrom": [[5.346, 7.885, 5.483], [6.791, 5.822, 5.884], [9.702, 1.97, 14.301], [0.037, 2.566, 6.699], [6.323, 7.76, 9.91], [3.437, 4.273, 8.118], [6.39, 6.0, 11.978], [1.665, 0.792, 5.731], [2.858, 9.328, 10.608], [7.721, 2.066, 10.463], [1.586, 2.216, 6.493], [7.133, 5.086, 9.71], [1.353, 9.88, 10.169], [2.336, 8.826, 7.23], [7.61, 0.67, 9.549], [1.838, 3.434, 9.986], [7.77, 0.373, 6.332], [4.191, 5.452, 5.86], [3.011, 5.541, 11.343], [1.474, 7.513, 7.706], [5.483, 1.985, 11.833], [8.383, 5.905, 6.153], [7.542, 0.557, 7.928], [5.347, 9.317, 7.68], [9.937, 8.491, 5.943], [5.214, 8.133, 8.794], [2.143, 9.734, 5.868], [8.933, 5.516, 12.864], [8.974, 10.161, 14.976], [3.881, 8.662, 9.542], [1.015, 3.046, 11.298], [5.153, 6.782, 7.879], [8.458, 3.424, 8.019], [1.918, 3.004, 12.647], [2.932, 2.97, 8.933], [6.081, 0.221, 10.006], [5.375, 6.476, 6.282], [10.128, 10.229, 12.611], [8.534, 5.994, 7.778], [0.566, 6.59, 11.588], [9.028, 3.075, 6.521], [7.207, 3.611, 12.753], [9.796, 4.989, 9.798], [8.937, 9.77, 6.033], [2.582, 8.133, 11.641], [9.098, 7.178, 5.407], [3.725, 9.862, 5.428], [1.899, 6.135, 6.926], [8.91, 10.272, 10.002], [8.52, 4.809, 8.889], [9.181, 0.563, 13.632], [2.922, 4.879, 6.687], [5.168, 9.394, 6.051], [10.449, 7.977, 7.398], [9.056, 9.149, 16.249], [0.84, 8.941, 5.164], [7.79, 0.999, 12.878], [-0.077, 4.125, 11.8], [10.647, 1.751, 10.92], [9.748, 5.71, 11.317], [6.382, 10.398, 5.618], [2.355, 1.893, 7.88], [2.039, 6.733, 10.914], [4.176, 2.213, 9.667], [7.11, 2.189, 11.989], [8.192, 1.866, 5.824], [4.838, 1.084, 10.62], [2.261, 3.598, 5.896], [1.737, 7.121, 9.294], [8.988, 4.465, 5.669], [7.34, 5.239, 13.083], [7.076, 6.488, 10.566], [4.768, 2.404, 23.191], [5.792, 6.109, 18.175], [3.479, 4.157, 23.561], [4.93, 2.334, 16.065], [2.102, 4.156, 22.091], [0.98, 9.406, 21.795], [8.76, 5.899, 21.601], [8.754, 9.401, 21.6], [4.846, 0.199, 19.279], [4.765, 9.404, 23.192], [8.604, 6.887, 10.864], [6.233, 5.905, 21.794], [5.919, 7.654, 23.612], [6.863, 5.707, 14.514], [3.506, 9.404, 21.609], [6.544, 4.12, 18.391], [8.109, 2.703, 18.074], [9.421, 6.185, 16.195], [2.25, 9.12, 17.885], [8.724, 7.653, 23.553], [10.412, 4.234, 19.63], [7.823, 4.271, 20.031], [2.102, 7.657, 22.093], [8.248, 7.784, 15.908], [3.474, 0.654, 23.563], [9.021, 9.721, 19.548], [2.136, 7.455, 19.768], [4.77, 5.904, 23.189], [10.47, 2.196, 17.38], [7.354, 4.156, 22.086], [4.65, 7.738, 19.794], [11.165, 7.657, 23.616], [5.921, 4.155, 23.614], [3.476, 7.657, 23.565], [6.926, 1.55, 16.106], [2.546, 4.078, 19.95], [10.013, 9.404, 23.184], [3.51, 5.908, 21.608], [0.983, 2.407, 21.795], [6.229, 9.406, 21.796], [7.462, 0.457, 19.824], [10.015, 2.405, 23.185], [2.248, 5.83, 15.824], [6.36, 0.365, 17.881], [5.916, 0.656, 23.616], [3.77, 2.388, 19.467], [8.723, 0.657, 23.549], [11.163, 0.655, 23.613], [8.774, 2.365, 16.181], [10.518, 8.594, 16.703], [8.726, 4.158, 23.562], [5.788, 4.139, 16.494], [7.346, 0.656, 22.084], [8.757, 2.413, 21.601], [3.4, 9.485, 19.558], [0.986, 5.907, 21.8], [11.168, 4.154, 23.615], [2.464, 0.74, 20.006], [2.1, 0.656, 22.091], [10.015, 5.903, 23.187], [1.689, 0.834, 15.628], [11.113, 6.261, 17.54], [7.349, 7.656, 22.083], [7.578, 7.687, 19.905], [3.673, 5.718, 19.429], [10.07, 7.901, 19.332], [6.064, 8.824, 17.636], [3.508, 2.402, 21.609], [9.312, 5.819, 19.578], [6.23, 2.406, 21.796], [9.439, 2.553, 19.549], [4.998, 4.184, 19.713], [5.274, 6.186, 15.86], [6.147, 7.662, 18.892], [3.014, 9.697, 15.871], [8.385, 5.604, 17.865], [3.693, 5.221, 14.584], [0.442, 6.059, 14.869], [3.682, 0.113, 11.202], [10.196, 0.698, 19.727], [3.858, 4.01, 12.793], [8.445, 10.022, 17.521], [3.079, 2.425, 17.504], [4.712, 0.311, 16.522], [10.403, 0.048, 10.891], [3.303, 5.582, 17.505], [3.301, 7.56, 15.659], [4.37, 2.502, 14.299], [9.043, 4.226, 15.624], [1.01, 7.862, 18.257], [5.555, 2.281, 18.317], [10.61, 4.041, 13.952], [1.563, 2.262, 16.571], [1.536, 3.769, 15.672]]}, "notes_on_the_results": {"known_limit": "Where our DFT code holds a lanthanide's 4f shell in the core, it uses pslibrary's PAW files with an added f projector. That projector was set by agreement with VASP, so a repeat in VASP isn't wholly independent. "}, "run_times": ["melt and quench of 2 cells with the learned potential PET-MAD, 64 runs (166 atoms): 1,964 to 5,375 s each on 4 vCPUs (AMD EPYC, Intel Xeon).", "r²SCAN relaxation in our DFT code, 128 runs (166 atoms): 105 to 1,311 s each on 16 vCPUs (AMD EPYC, Intel Xeon).", "HSE06 single point in our DFT code, 4 runs (166 atoms): 472 to 553 s each on 16 vCPUs (AMD EPYC)."]}